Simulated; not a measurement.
{"material": "amorphous Al₅₅Si₃₈Y₇ oxynitride with 18% N", "family": "amorphous high-κ oxides", "design": {"base": "Al", "second": "Y", "second_percent": 7, "third": "Si", "third_percent": 38, "fourth": null, "fourth_percent": 0, "nitrogen": 18}, "nominal_atomic_percent": {"Al": 21.56, "N": 10.94, "O": 49.85, "Si": 14.9, "Y": 2.74}, "method": "One cell of this glass, which learned potentials quenched from the melt and DFT then relaxed. One cell's values scatter about the glass's. Springs kept the hot anions from pairing. So fast a quench leaves more disorder than a real glass has, and the composition may really crystallise or unmix. VASP then calculated the cells in r²SCAN+rVV10 at one k-point, without spin. A cell counts as relaxed if no force is over 0.15 eV/Å. A learned potential proposes how the ions follow a strain or a field, and directions in which it slides are pinned. That can leave one cell's modulus a fifth too high. The moduli are Voigt's averages, an upper bound. Neighbours are counted within 1.32 times the cation's usual distance to its three nearest anions, and their means are over the cations. The mean bond length averages each kind of bond's median. The formation energy is from the elements' crystals and molecules, whose runs had their own cutoff and k-meshes, with no correction. The electrons' responses are plain r²SCAN's. The spectrum is of independent electrons on a finer mesh, with the empty bands raised by HSE06's shift. Tauc's line is fitted where α is 30,000 to 200,000 per cm, and no gap is given where it ends well below the cells' lowest transitions. The index is at 633 nm, from ε∞ in a finite field, with that spectrum's dispersion.", "check_against_measurements": {"summary": "Against measurements on dense films and bulk glasses of oxides and oxynitrides, this method's mean error, and its root-mean-square error in a change, were: density 1% low and 5% (45 cases); Young's modulus 18% low and 21% (29 cases); index 1% high and 3% (34 cases); dielectric constant κ 3% low and 37% (76 cases); Tauc gap 13% low and 23% (31 cases, and 1 with no value). Over amorphous materials of all sorts, they were 1% high and 2% for 50 bond lengths, and 1% high and 13% for 53 coordination numbers. No formation energy or thermal conductivity was compared.", "properties": {"density": {"bar": "met", "least_change_taken_as_resolved": "12%"}, "Young's modulus": {"bar": "missed, with an error in a change of 21% (23% among films), against a bar of 11% and 64% for predicting no change", "least_change_taken_as_resolved": "26%"}, "refractive index": {"bar": "missed, with an error in a change of 4.1% among films, against a bar of 3.5% and 19% for predicting no change", "least_change_taken_as_resolved": "7%"}, "dielectric constant κ": {"bar": "missed, with an error in a change of 37% (45% among films), against a bar of 15% and 90% for predicting no change", "least_change_taken_as_resolved": "57%"}, "Tauc gap": {"bar": "missed, with an error in a change of 23%, against a bar of 9% and 39% for predicting no change", "least_change_taken_as_resolved": "26%"}, "mean bond length": {"bar": "missed, with an error in a change of 2.7% among films, against a bar of 2% and 22% for predicting no change", "least_change_taken_as_resolved": "4%"}, "mean coordination number": {"bar": "missed, with an error in a change of 13% (15% among films), against a bar of 10% and 69% for predicting no change", "least_change_taken_as_resolved": "17%"}}}, "atoms_in_the_cell": {"Al": 22, "N": 11, "O": 51, "Si": 15, "Y": 3}, "density_g_per_cm3": 3.036, "youngs_modulus_gpa": 120.263, "mean_coordination": 4.3, "mean_bond_length_angstrom": 1.817, "formation_energy_ev_per_atom": -2.776, "bulk_modulus_gpa": 89.408, "shear_modulus_gpa": 47.132, "failures": [], "structure_from_the_learned_potential": {"cubic_cell_side_angstrom": 10.72, "positions_angstrom": {"Al": [[1.883, 5.353, 3.553], [4.847, 6.314, 10.329], [3.156, 1.776, 7.814], [8.663, 2.845, 0.648], [2.221, 4.008, 6.449], [2.765, 7.305, 1.515], [7.784, 0.538, 8.645], [6.829, 4.84, 2.238], [0.83, 4.819, 1.027], [7.718, 3.214, 8.308], [10.009, 4.813, 7.429], [3.523, 9.039, 9.909], [6.351, 1.356, 5.828], [10.344, 7.408, 6.034], [2.514, 7.58, 5.452], [0.883, 9.782, 0.552], [9.338, 2.513, 5.524], [0.263, 7.925, 3.048], [10.614, 10.312, 7.049], [2.48, 1.111, 2.395], [5.121, 0.491, 1.052], [7.765, 1.146, 3.185]], "N": [[10.501, 0.983, 5.289], [9.382, 3.034, 7.311], [2.558, 5.396, 1.847], [1.233, 0.886, 1.057], [1.651, 10.441, 6.726], [3.372, 7.326, 10.555], [5.998, 0.965, 2.647], [8.4, 2.104, 9.683], [6.131, 3.877, 8.938], [9.56, 0.344, 8.185], [3.628, 2.632, 2.38]], "O": [[9.965, 9.373, 0.133], [5.088, 9.77, 10.581], [9.786, 4.129, 4.927], [1.89, 2.236, 6.524], [1.769, 7.076, 3.945], [9.807, 4.278, 0.618], [1.907, 9.607, 9.907], [7.452, 8.97, 0.671], [9.408, 6.368, 6.951], [5.868, 6.267, 1.702], [3.694, 10.634, 1.934], [9.397, 7.962, 2.29], [9.694, 9.171, 5.92], [0.55, 5.881, 10.272], [1.099, 4.883, 7.49], [10.012, 6.799, 4.402], [2.241, 4.31, 4.797], [6.251, 10.369, 5.483], [6.068, 7.433, 6.279], [0.232, 5.119, 2.778], [7.117, 3.874, 0.724], [9.019, 4.851, 8.969], [7.041, 9.737, 8.856], [6.073, 7.395, 9.76], [1.943, 3.44, 0.457], [4.172, 5.637, 8.758], [8.785, 1.996, 2.107], [7.793, 1.944, 4.858], [0.447, 9.473, 3.844], [5.489, 1.817, 10.688], [5.137, 6.133, 4.188], [2.347, 0.821, 4.157], [5.624, 4.865, 6.524], [3.507, 9.046, 5.526], [3.689, 3.476, 7.489], [8.557, 10.34, 3.792], [1.306, 8.292, 1.624], [4.955, 1.938, 4.866], [1.225, 7.636, 6.649], [3.529, 6.368, 6.226], [6.936, 1.675, 7.481], [3.983, 7.95, 2.635], [6.265, 8.418, 3.481], [5.944, 3.729, 3.16], [0.426, 2.354, 9.45], [3.505, 8.712, 8.127], [8.844, 6.866, 0.006], [4.585, 4.353, 0.34], [8.266, 5.314, 3.027], [4.112, 0.453, 7.205], [2.86, 1.632, 9.502]], "Si": [[5.129, 6.252, 5.818], [3.317, 3.936, 1.373], [4.937, 4.466, 7.935], [9.818, 1.933, 8.652], [5.364, 7.184, 2.96], [5.121, 2.378, 3.29], [8.96, 8.329, 0.802], [9.632, 5.569, 10.255], [5.841, 3.348, 10.505], [6.47, 8.897, 10.096], [1.512, 0.963, 5.526], [3.232, 9.823, 6.976], [9.982, 10.28, 4.493], [1.604, 1.88, 10.481], [9.633, 5.274, 3.803]], "Y": [[4.674, 10.064, 3.874], [7.412, 8.671, 5.3], [2.184, 6.706, 8.581]]}}, "structure_relaxed_by_dft": {"cubic_cell_side_angstrom": 10.719, "positions_angstrom": {"Al": [[1.881, 5.357, 3.551], [4.854, 6.315, 10.317], [3.161, 1.784, 7.816], [8.661, 2.836, 0.647], [2.226, 4.003, 6.445], [2.772, 7.309, 1.509], [7.774, 0.55, 8.64], [6.826, 4.84, 2.225], [0.827, 4.824, 1.025], [7.73, 3.235, 8.313], [10.028, 4.802, 7.454], [3.53, 9.038, 9.907], [6.341, 1.365, 5.83], [10.337, 7.395, 6.038], [2.509, 7.577, 5.461], [0.895, 9.788, 0.564], [9.335, 2.512, 5.52], [0.276, 7.922, 3.047], [10.611, 10.306, 7.035], [2.476, 1.11, 2.397], [5.118, 0.494, 1.055], [7.757, 1.137, 3.192]], "N": [[10.493, 0.974, 5.297], [9.397, 3.033, 7.307], [2.565, 5.401, 1.846], [1.228, 0.892, 1.066], [1.652, 10.436, 6.717], [3.374, 7.323, 10.547], [5.99, 0.97, 2.653], [8.401, 2.1, 9.678], [6.132, 3.883, 8.945], [9.551, 0.338, 8.171], [3.631, 2.629, 2.375]], "O": [[9.979, 9.368, 0.141], [5.088, 9.762, 10.591], [9.778, 4.108, 4.884], [1.888, 2.235, 6.528], [1.762, 7.077, 3.952], [9.8, 4.273, 0.622], [1.926, 9.632, 9.92], [7.456, 8.972, 0.686], [9.417, 6.347, 6.964], [5.861, 6.263, 1.692], [3.691, 10.634, 1.935], [9.414, 7.937, 2.286], [9.697, 9.159, 5.907], [0.541, 5.882, 10.266], [1.115, 4.878, 7.498], [10.009, 6.794, 4.407], [2.235, 4.304, 4.789], [6.236, 10.378, 5.479], [6.067, 7.429, 6.279], [0.232, 5.137, 2.764], [7.119, 3.866, 0.723], [9.002, 4.839, 8.975], [7.039, 9.75, 8.873], [6.088, 7.392, 9.761], [1.934, 3.443, 0.471], [4.178, 5.636, 8.753], [8.776, 1.984, 2.107], [7.789, 1.935, 4.859], [0.446, 9.477, 3.828], [5.488, 1.812, 10.688], [5.132, 6.126, 4.183], [2.346, 0.824, 4.16], [5.631, 4.862, 6.52], [3.504, 9.037, 5.528], [3.693, 3.477, 7.481], [8.548, 10.331, 3.791], [1.319, 8.3, 1.628], [4.954, 1.962, 4.875], [1.217, 7.642, 6.655], [3.523, 6.359, 6.226], [6.933, 1.692, 7.475], [3.981, 7.947, 2.639], [6.276, 8.407, 3.488], [5.941, 3.735, 3.151], [0.424, 2.349, 9.449], [3.518, 8.713, 8.126], [8.836, 6.871, 10.714], [4.581, 4.354, 0.338], [8.257, 5.329, 3.012], [4.11, 0.458, 7.205], [2.863, 1.655, 9.505]], "Si": [[5.125, 6.248, 5.815], [3.317, 3.937, 1.379], [4.943, 4.462, 7.933], [9.819, 1.922, 8.646], [5.367, 7.182, 2.958], [5.118, 2.382, 3.294], [8.964, 8.325, 0.804], [9.619, 5.562, 10.261], [5.838, 3.345, 10.506], [6.473, 8.898, 10.107], [1.507, 0.962, 5.527], [3.232, 9.824, 6.977], [9.979, 10.276, 4.484], [1.601, 1.885, 10.487], [9.627, 5.279, 3.789]], "Y": [[4.664, 10.046, 3.866], [7.405, 8.684, 5.316], [2.19, 6.706, 8.579]]}}, "run_times": ["melt and quench on the learned potential PET-MAD-S 1.6 (with VASP's single points, to correct its pressure), 6 runs (97 to 102 atoms): 7,476 to 8,159 s each on 4 vCPUs (AMD EPYC).", "r²SCAN+rVV10 relaxation in VASP, 6 runs (97 to 102 atoms): 246 to 448 s each on 16 vCPUs (AMD EPYC, Intel Xeon).", "r²SCAN response to a field in VASP, 4 runs (97 to 102 atoms): 852 to 1,801 s each on 16 vCPUs (AMD EPYC).", "r²SCAN+rVV10 force constants in VASP, 4 runs (97 to 102 atoms): 430 to 929 s each on 16 vCPUs (AMD EPYC, Intel Xeon).", "r²SCAN+rVV10 elastic constants in VASP, 6 runs (97 to 102 atoms): 542 to 1,131 s each on 16 vCPUs (AMD EPYC, Intel Xeon).", "HSE06 levels in VASP, 4 runs (97 to 102 atoms): 117 to 189 s each on 16 vCPUs (AMD EPYC, Intel Xeon).", "r²SCAN optical spectrum in VASP, 4 runs (97 to 102 atoms): 372 to 822 s each on 16 vCPUs (AMD EPYC, Intel Xeon)."]}